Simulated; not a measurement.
{"material": "amorphous SiO₂/largely crystalline HfO₂ with an oxide layer of 50% Be and 50% Mg", "family": "dipole layers between amorphous silica and largely crystalline hafnia", "design": {"dopant": "Mg", "codopant": "Be", "share": 50}, "added_cations_1e14_per_cm2": {"Be": 3.63, "Mg": 3.63}, "method": "Learned potentials made this structure. NEP89 quenched the two films, and PET-MAD relaxed them, and then, with every mass set to 25 u, melted the middle of the stack at 5000 K, held it at 3200 K for 4.5 ps, cooled it to 1400 K in 9 ps and then to 100 K, and relaxed it. r²SCAN at 500 eV (PAW, Γ point, dipole correction) then relaxed it for up to 12 steps, towards 0.12 eV/Å. Atoms tagged 0 stayed where the potentials put them, and those tagged 2 moved as one body. The undoped stacks' and crystalline oxides' values were calculated beforehand in the DFT code, with the same PAW files. A threshold shift is the vacuum step of a blank, which is the same stack with a layer of HfO₂, less this stack's.", "check_against_measurements": "This method missed its check: for six elements, differences between mean shifts were 0.32 V off, where 0.25 was allowed and predicting no change gives 0.44. That supports a large change's direction, and not its size. The other quantities are unchecked. No measured shift was compared for Be.", "limits": "There is no silicon channel, gate metal or fixed charge, and the layer was put at the interface by hand. The potentials have no explicit long-range electrostatics. PET-MAD's energies favour large dipoles more than r²SCAN's do, so it probably exaggerates differences between layers. The slab's free faces can set its gap. The melt's height is fixed by an assumed volume for each oxide, which the added thickness mostly repeats.", "note": "This is one small glass. Its step scatters from glass to glass by 0.6 to 1.2 V, depending on the layer, so only the mean of many is a prediction. A state's shares are as the DFT code divides it among the atoms, and another division would give other shares.", "zero_of_the_shifts": "The blank only adds HfO₂ to HfO₂, which should shift nothing, yet its vacuum step lies 0.26 ± 0.05 V from that of the stack with no layer, for an unknown cause. So the zero of these shifts is unsure by about that much, and those from the blank were mostly more negative than the measured ones. This layer's mean shift is negative from the blank and positive from the stack with no layer, so the calculation doesn't show which way it moves a threshold.", "threshold_shift_of_all_cells_V": {"mean": -0.134, "standard_error": 0.073, "cells": 125, "mean_from_the_stack_with_no_layer": 0.137}, "r2SCAN": {"vacuum_step_hafnia_less_silica_eV": -1.024, "slab_gap_eV": 4.277, "highest_filled_state_shares": {"Si": 0.02, "O": 0.95, "Hf": 0.03, "Mg": 0.0, "Be": 0.0}, "lowest_empty_state_shares": {"Si": 0.01, "O": 0.41, "Hf": 0.58, "Mg": 0.0, "Be": 0.0}, "threshold_shift_V": -1.069, "largest_force_left_eV_per_angstrom": 0.097, "dopants": {"Be": {"effective_coordination_number": 3.04, "oxygen_bond_angstrom": 1.569, "share_of_its_oxygens_on_Si": 0.36, "share_of_its_oxygens_on_Hf": 0.73}, "Mg": {"effective_coordination_number": 3.7, "oxygen_bond_angstrom": 2.003, "share_of_its_oxygens_on_Si": 0.71, "share_of_its_oxygens_on_Hf": 0.64}}, "Si_O_Si_bridges": 37, "oxygens_on_one_Si": 23, "O_O_bonds": 0}, "structure_from_the_learned_potentials": {"cell_angstrom": [10.5, 10.5, 28.0], "elements": "Si O Si Si Si O O O O Si O O Si O O O O O Si O O Si O O Si Si O Si O Si O O O O Si O O Si O Si O O O Si Si O Si Si Si O Si O O O Si O O O O O O O O Si O O O O O Si O O O Hf Hf Hf Hf Hf Hf O Hf O Hf O O O O O Hf Hf O O O O Hf O O O Hf O O O O O Hf O O O O Hf Hf Hf Hf O O O O O O O O Hf O Hf O O O Hf O O O O Hf O O O O Hf O Hf O O Hf O O O O Mg Mg O O Be O Mg Be Mg O Be O Be", "tags": "1111011000111011111000110010011000100100011110010011110001100100001101111212212111112121222112222111121212112122121122111121122111221122222212221111111111111111", "positions_angstrom": [[8.903, 8.407, 11.767], [9.687, 9.448, 12.745], [4.737, 5.118, 11.932], [2.295, 7.267, 9.658], [8.864, 7.868, 6.513], [4.91, 1.164, 12.92], [1.588, 6.063, 10.531], [5.533, 2.681, 6.85], [7.373, 4.471, 6.21], [2.384, 2.802, 9.066], [9.463, 7.838, 15.191], [9.134, 3.969, 10.563], [1.858, 2.216, 17.715], [10.433, 10.126, 8.741], [4.932, 8.201, 12.312], [9.141, 1.437, 9.955], [9.757, 7.681, 10.508], [3.238, 1.695, 9.872], [8.353, 7.559, 9.602], [9.747, 3.645, 5.562], [7.304, 3.575, 8.655], [9.928, 2.061, 5.942], [1.009, 7.274, 12.854], [8.158, 7.284, 12.69], [4.35, 5.27, 8.97], [6.373, 3.944, 7.361], [4.603, 10.018, 10.5], [0.784, 9.171, 7.729], [3.167, 4.187, 8.851], [1.775, 6.024, 12.171], [1.132, 4.864, 13.128], [6.188, 0.344, 5.832], [8.029, 0.079, 7.677], [1.421, 7.861, 8.415], [10.091, 2.576, 10.678], [2.064, 2.247, 7.603], [4.922, 0.519, 8.184], [5.542, 2.35, 12.054], [10.311, 8.581, 6.592], [8.949, 4.845, 6.343], [3.718, 6.763, 9.05], [2.512, 3.72, 17.834], [6.057, 5.652, 12.708], [8.468, 4.589, 9.204], [4.66, 0.91, 9.737], [1.906, 10.106, 7.046], [2.13, 1.106, 6.469], [6.2, 9.913, 15.289], [5.07, 1.144, 6.684], [5.334, 5.141, 7.702], [3.844, 9.127, 11.592], [2.629, 8.399, 10.767], [5.718, 1.893, 10.482], [7.863, 5.997, 9.76], [7.746, 10.481, 6.071], [3.649, 1.097, 5.886], [9.071, 6.394, 5.838], [5.148, 5.123, 10.358], [2.959, 9.946, 12.693], [9.815, 1.931, 7.571], [0.899, 1.515, 5.471], [4.426, 3.557, 12.224], [9.45, 4.824, 7.9], [9.256, 0.728, 8.51], [8.181, 7.773, 7.998], [7.981, 8.925, 5.632], [3.404, 5.934, 12.343], [6.96, 2.886, 12.656], [8.751, 1.072, 5.354], [1.693, 8.744, 16.212], [7.674, 8.702, 10.592], [0.968, 2.954, 9.854], [8.4, 8.623, 18.668], [7.082, 9.02, 22.217], [5.483, 7.397, 16.917], [8.832, 6.436, 21.118], [5.33, 1.184, 21.115], [3.567, 5.257, 18.473], [5.33, 6.433, 21.119], [7.162, 6.226, 17.635], [7.72, 4.979, 15.913], [3.04, 9.464, 16.752], [0.152, 6.336, 14.68], [5.468, 4.028, 18.278], [1.829, 10.315, 22.586], [5.682, 0.91, 15.474], [0.085, 5.027, 20.638], [0.212, 5.474, 16.444], [0.081, 9.023, 22.218], [1.83, 6.434, 21.122], [0.077, 10.276, 20.633], [1.864, 0.923, 18.883], [7.204, 9.627, 14.0], [3.579, 10.272, 20.631], [0.081, 3.77, 22.219], [7.082, 2.297, 20.827], [1.828, 2.621, 22.643], [5.263, 6.376, 19.071], [6.336, 7.569, 13.528], [1.76, 7.437, 15.326], [7.305, 9.534, 16.452], [8.832, 7.872, 22.645], [8.847, 5.042, 14.288], [5.33, 10.313, 22.588], [7.077, 10.305, 18.447], [0.082, 7.553, 20.827], [8.754, 3.898, 17.261], [0.328, 2.871, 18.29], [8.829, 10.313, 22.592], [3.694, 10.39, 18.39], [8.832, 1.185, 21.117], [3.581, 9.02, 22.216], [10.156, 9.553, 18.689], [1.83, 7.874, 22.646], [5.361, 1.012, 18.936], [3.922, 6.32, 16.85], [7.083, 10.27, 20.632], [3.58, 7.546, 20.83], [0.918, 8.518, 17.637], [5.353, 9.086, 18.163], [9.713, 10.345, 16.922], [5.487, 2.402, 17.126], [0.08, 2.304, 20.824], [9.33, 1.928, 17.112], [9.217, 6.202, 19.015], [7.082, 7.547, 20.828], [8.828, 5.062, 22.589], [9.126, 9.782, 15.014], [8.948, 0.808, 19.028], [6.411, 3.517, 15.634], [5.331, 2.621, 22.642], [3.577, 5.02, 20.636], [0.143, 4.934, 18.321], [1.054, 1.748, 16.344], [7.078, 5.021, 20.634], [3.58, 2.298, 20.828], [5.329, 5.062, 22.592], [3.579, 3.769, 22.219], [8.832, 2.621, 22.645], [1.828, 1.186, 21.114], [8.823, 1.4, 15.136], [5.331, 7.872, 22.642], [7.081, 3.768, 22.217], [1.83, 5.064, 22.598], [7.275, 1.582, 17.45], [6.482, 6.539, 15.274], [3.545, 1.604, 17.252], [7.083, 2.033, 14.42], [1.182, 9.187, 13.077], [0.998, 9.882, 15.063], [1.784, 6.065, 18.997], [6.381, 5.232, 18.85], [2.357, 1.558, 14.05], [7.884, 4.71, 12.543], [3.472, 0.8, 13.3], [1.332, 2.944, 13.198], [5.183, 8.664, 15.19], [8.249, 7.107, 18.336], [10.41, 2.265, 12.179], [1.579, 0.899, 15.174]]}, "structure_after_r2SCAN": {"cell_angstrom": [10.5, 10.5, 28.0], "elements": "Si O Si Si Si O O O O Si O O Si O O O O O Si O O Si O O Si Si O Si O Si O O O O Si O O Si O Si O O O Si Si O Si Si Si O Si O O O Si O O O O O O O O Si O O O O O Si O O O Hf Hf Hf Hf Hf Hf O Hf O Hf O O O O O Hf Hf O O O O Hf O O O Hf O O O O O Hf O O O O Hf Hf Hf Hf O O O O O O O O Hf O Hf O O O Hf O O O O Hf O O O O Hf O Hf O O Hf O O O O Mg Mg O O Be O Mg Be Mg O Be O Be", "tags": "1111011000111011111000110010011000100100011110010011110001100100001101111212212111112121222112222111121212112122121122111121122111221122222212221111111111111111", "positions_angstrom": [[9.003, 8.24, 11.729], [9.815, 9.266, 12.693], [4.791, 4.967, 11.884], [2.278, 7.221, 9.645], [8.864, 7.868, 6.513], [5.048, 1.033, 12.904], [1.62, 5.956, 10.459], [5.533, 2.681, 6.85], [7.373, 4.471, 6.21], [2.384, 2.802, 9.066], [9.58, 7.554, 15.136], [9.143, 3.952, 10.556], [1.936, 1.871, 17.578], [10.433, 10.126, 8.741], [5.079, 7.98, 12.112], [9.12, 1.434, 9.946], [9.812, 7.573, 10.412], [3.234, 1.68, 9.873], [8.366, 7.512, 9.58], [9.747, 3.645, 5.562], [7.304, 3.575, 8.655], [9.928, 2.061, 5.942], [1.019, 7.066, 12.768], [8.291, 7.077, 12.62], [4.35, 5.27, 8.97], [6.373, 3.944, 7.361], [4.566, 9.941, 10.449], [0.784, 9.171, 7.729], [3.167, 4.187, 8.851], [1.834, 5.849, 12.093], [1.233, 4.653, 13.02], [6.188, 0.344, 5.832], [8.029, 0.079, 7.677], [1.421, 7.861, 8.415], [10.093, 2.546, 10.669], [2.064, 2.247, 7.603], [4.922, 0.519, 8.184], [5.621, 2.225, 12.004], [10.311, 8.581, 6.592], [8.949, 4.845, 6.343], [3.718, 6.763, 9.05], [2.552, 3.393, 17.711], [6.15, 5.428, 12.627], [8.469, 4.577, 9.195], [4.634, 0.857, 9.727], [1.906, 10.106, 7.046], [2.13, 1.106, 6.469], [6.286, 9.58, 15.168], [5.07, 1.144, 6.684], [5.334, 5.141, 7.702], [3.948, 8.956, 11.547], [2.614, 8.31, 10.807], [5.749, 1.789, 10.433], [7.837, 5.97, 9.73], [7.746, 10.481, 6.071], [3.649, 1.097, 5.886], [9.071, 6.394, 5.838], [5.178, 5.044, 10.316], [3.161, 9.714, 12.75], [9.815, 1.931, 7.571], [0.899, 1.515, 5.471], [4.489, 3.408, 12.172], [9.45, 4.824, 7.9], [9.256, 0.728, 8.51], [8.181, 7.773, 7.998], [7.981, 8.925, 5.632], [3.462, 5.794, 12.281], [7.06, 2.707, 12.565], [8.751, 1.072, 5.354], [1.846, 8.469, 16.033], [7.747, 8.628, 10.628], [0.968, 2.936, 9.859], [8.515, 8.25, 18.485], [7.187, 8.626, 22.044], [5.59, 7.032, 16.775], [8.937, 6.042, 20.945], [5.434, 0.791, 20.942], [3.654, 4.914, 18.297], [5.435, 6.04, 20.946], [7.266, 5.856, 17.485], [7.776, 4.619, 15.764], [3.211, 9.197, 16.501], [0.25, 6.058, 14.591], [5.56, 3.683, 18.121], [1.934, 9.921, 22.413], [5.731, 0.551, 15.399], [0.19, 4.634, 20.465], [0.424, 5.11, 16.293], [0.186, 8.629, 22.044], [1.935, 6.041, 20.949], [0.182, 9.883, 20.46], [1.948, 0.563, 18.722], [7.28, 9.374, 13.86], [3.683, 9.878, 20.458], [0.186, 3.377, 22.046], [7.186, 1.904, 20.654], [1.933, 2.227, 22.47], [5.362, 6.027, 18.895], [6.433, 7.318, 13.407], [1.894, 7.138, 15.187], [7.41, 9.197, 16.301], [8.937, 7.478, 22.472], [8.96, 4.769, 14.191], [5.435, 9.919, 22.415], [7.176, 9.936, 18.286], [0.186, 7.159, 20.654], [8.882, 3.576, 17.079], [0.402, 2.495, 18.165], [8.933, 9.92, 22.419], [3.777, 10.04, 18.212], [8.937, 0.791, 20.944], [3.686, 8.627, 22.043], [10.27, 9.192, 18.517], [1.935, 7.481, 22.473], [5.448, 0.639, 18.763], [4.04, 5.947, 16.66], [7.187, 9.877, 20.459], [3.685, 7.153, 20.657], [1.132, 8.263, 17.495], [5.444, 8.732, 17.992], [9.83, 10.018, 16.774], [5.581, 2.05, 16.989], [0.185, 1.911, 20.651], [9.409, 1.592, 16.972], [9.338, 5.836, 18.833], [7.186, 7.154, 20.655], [8.932, 4.669, 22.416], [9.228, 9.485, 14.881], [9.047, 0.426, 18.868], [6.498, 3.148, 15.478], [5.436, 2.227, 22.468], [3.682, 4.626, 20.463], [0.27, 4.564, 18.158], [1.138, 1.436, 16.197], [7.183, 4.628, 20.46], [3.684, 1.904, 20.655], [5.433, 4.668, 22.418], [3.684, 3.376, 22.046], [8.937, 2.228, 22.472], [1.933, 0.793, 20.941], [8.886, 1.083, 15.002], [5.436, 7.478, 22.469], [7.186, 3.375, 22.044], [1.935, 4.67, 22.425], [7.37, 1.246, 17.335], [6.615, 6.233, 15.134], [3.614, 1.296, 17.127], [7.133, 1.661, 14.248], [1.333, 8.962, 12.948], [1.12, 9.598, 14.917], [1.896, 5.738, 18.837], [6.474, 4.875, 18.671], [2.434, 1.339, 13.932], [8.02, 4.468, 12.448], [3.618, 0.607, 13.281], [1.361, 2.743, 13.182], [5.291, 8.318, 15.032], [8.369, 6.738, 18.164], [10.376, 2.202, 12.167], [1.682, 0.609, 15.037]]}, "run_times": ["melt and quench of 2 cells with the learned potential PET-MAD, 64 runs (160 atoms): 2,148 to 7,943 s each on 4 vCPUs (AMD EPYC, Intel Xeon).", "r²SCAN relaxation, 126 runs (160 atoms): 101 to 791 s each on 16 vCPUs (AMD EPYC, Intel Xeon).", "HSE06 single point, 4 runs (160 atoms): 426 to 880 s each on 16 vCPUs (AMD EPYC, Intel Xeon)."]}